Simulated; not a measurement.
{"formula": "CoCl2", "space_group": "R-3m", "property": "the electronic and static permittivities, Born charges and optical vibrations at Γ", "method": {"name": "the dielectric response, starting from the crystal as relaxed in r²SCAN0", "program": "our DFT code", "run_in": "r²SCAN+rVV10, with HSE06's ε∞", "as_run": ["A magnet's response isn't set up here in r²SCAN0, so the crystal was relaxed again in r²SCAN+rVV10. Its cell is then 7.3% smaller, and its gap on the k-mesh is 1.52 eV."], "in_general": "Perturbation theory gives the electronic permittivity and, except in most magnets, the Born charges. Where it can't take the ground state's functional, another stands in. Harmonic vibrations give the ions' part. Against measurements, r²SCAN's electronic permittivity was typically 5% off (HSE06's 2%), at worst 31% high or 66% low, and the top frequency 3%. Across 120 crystals, r²SCAN's static permittivity was typically 4% off below 20, and 21% above. Our DFT code gives the electrons' response and force constants. A repeat uses VASP. Our own scripts take slopes where runs give only forces or Berry phases, impose symmetry and sum rules, find the modes, and apply Gonze and Lee's formulas.", "caveats": ["Our DFT code calculated the vibrations at Γ and the Born charges in r²SCAN+rVV10, from the forces and the Berry phases with atoms moved, for the relaxed crystal, in its magnetic order. Perturbation theory here doesn't take that functional with spin, so the electronic permittivity is HSE06's, on the same structure. In our tests HSE06's electronic permittivity was 5% below the measured one in MnO, and 7 to 25% below PBEsol+U's in four oxides."]}, "notes": ["Our DFT code calculated the vibrations at Γ and the Born charges in r²SCAN+rVV10, from the forces and the Berry phases with atoms moved, for the relaxed crystal, in its magnetic order. Perturbation theory here doesn't take that functional with spin, so the electronic permittivity is HSE06's, on the same structure. In our tests HSE06's electronic permittivity was 5% below the measured one in MnO, and 7 to 25% below PBEsol+U's in four oxides."], "structure": {"cell": {"a": 3.572, "c": 17.996}, "sites": [["Co", "3a", 0, 0, 0], ["Cl", "6c", 0, 0, 0.2599]], "relaxed_in": "r²SCAN0", "starting_structure": "a measured one from the Crystallography Open Database"}, "values": {"electronic_permittivity": "3.44 (in HSE06, on the structure from r²SCAN+rVV10)", "static_permittivity": 5.4, "refractive_index": "1.856 (in HSE06, on the structure from r²SCAN+rVV10)", "birefringence": "0.196 (in HSE06, on the structure from r²SCAN+rVV10)", "lowest_optical_vibration_at_Γ_in_cm⁻¹": "166 (in r²SCAN+rVV10)", "highest_vibration_at_Γ_without_the_longitudinal_shift_in_cm⁻¹": "259 (in r²SCAN+rVV10)", "highest_vibration_at_Γ_with_the_longitudinal_shift_in_cm⁻¹": 292}, "notes_on_the_results": {"notes": ["A magnet's response isn't set up here in r²SCAN0, so the crystal was relaxed again in r²SCAN+rVV10. Its cell is then 7.3% smaller, and its gap on the k-mesh is 1.52 eV.", "Electronic permittivity ε∞, with the ions held: 3.68 in the plane of a and b and 2.97 along c, with a mean of 3.44. Well below the gap and above the vibrations, the mean gives a refractive index of 1.856, and the birefringence is 0.196, with the lower index for a field along c.", "Born charges in e, as means over directions: Co +1.94 (principal values +1.26, +2.28 and +2.28), Cl −0.97 (principal values −1.14, −1.14 and −0.63).", "Static permittivity, with the ions free and the cell held: 6.27 in the plane of a and b and 3.64 along c, with a mean of 5.40. Of the 1.95 that the ions add to the mean, 1.73 comes from the vibration at 223 cm⁻¹ (kinetic energy 55% Co and 45% Cl) and 0.22 from that at 243 cm⁻¹ (55% Co and 45% Cl). The polar vibrations' mean frequency, weighted by what each adds and taken over inverse squares, is 225 cm⁻¹.", "Optical vibrations at Γ, without the longitudinal shift, in cm⁻¹: 166 (×2), 223* (×2), 243*, 259. Those marked * are infrared-active. The lowest one's kinetic energy is 100% Cl, and the highest one's 100% Cl. With the field that a long polar wave brings, the highest frequency in any direction is 292 cm⁻¹, and that vibration's kinetic energy is 55% Co and 45% Cl.", "For comparison, the crystal was relaxed again and calculated wholly in PBEsol, with a U of 3.32 eV on Co, without dispersion forces. Its volume there is 8.0% larger. That gives a mean electronic permittivity of 3.62 and a static one of 5.38, with the lowest vibration at 163 cm⁻¹."]}, "run_times": {"this_calculation": ["Our DFT code, r²SCAN+rVV10 single point (6 atoms, 100 k-points, spin-polarised): 46 s on 4 vCPUs (Intel Xeon).", "Our DFT code, r²SCAN+rVV10 relaxation (6 atoms, 100 k-points, spin-polarised, 10 steps): 2.8 min on 4 vCPUs (Intel Xeon).", "Our DFT code, r²SCAN+rVV10 relaxation (6 atoms, 432 k-points, spin-polarised, 2 steps): 11 s on 16 vCPUs (Intel Xeon).", "Our DFT code, r²SCAN+rVV10 single point with band energies (6 atoms, 432 k-points, bands at 60 k-points, spin-polarised): 9 s on 16 vCPUs (Intel Xeon).", "Our DFT code, r²SCAN+rVV10 single point with band energies (6 atoms, 432 k-points, bands at 21 k-points, spin-polarised): 62 s on 4 vCPUs (Intel Xeon).", "Our DFT code, r²SCAN+rVV10 finite-difference Γ-point phonons with their ground state (6 atoms, 128 k-points, spin-polarised): 60 s on 16 vCPUs (AMD EPYC).", "Our DFT code, r²SCAN+rVV10 single point with Berry-phase polarisation (6 atoms, 8×8×8 k-mesh, spin-polarised): 1.9 min on 4 vCPUs (Intel Xeon).", "Our DFT code, r²SCAN+rVV10 single point with Berry-phase polarisation, 3 runs (6 atoms, 8×8×8 k-mesh, spin-polarised): 34 to 57 s each on 16 vCPUs, summing to 2.5 min.", "Our DFT code, HSE06 single point (6 atoms, 49 k-points, spin-polarised): 34 s on 16 vCPUs (AMD EPYC).", "Our DFT code, HSE06 DFPT permittivity and Born charges with their ground state (6 atoms, 49 k-points, 64-point k-mesh for the field's response in a reduced basis, 280-point k-mesh for the sum of the electric susceptibility, 4×4×4 k-mesh for the exact exchange in that response, spin-polarised): 26 min on 32 vCPUs (AMD EPYC).", "Our DFT code, PBEsol+U single point, 4 runs (6 atoms, spin-polarised): from 4 s (49 k-points, light settings) to 17 s (100 k-points) on 4 vCPUs (Intel Xeon), summing to 41 s.", "Our DFT code, PBEsol+U search for the lowest filling of the orbitals, 2 runs (6 atoms, 16 k-points, spin-polarised, light settings): 3 to 17 s each on 4 vCPUs (Intel Xeon).", "Our DFT code, PBEsol+U relaxation, 3 runs (6 atoms, spin-polarised): from 23 s (100 k-points, 2 steps) to 1.7 min (100 k-points, 12 steps) on 4 vCPUs (Intel Xeon), summing to 2.8 min.", "Our DFT code, PBEsol+U single point with band energies, 2 runs (6 atoms, 289 k-points, spin-polarised): 27 s (bands at 21 k-points) and 37 s (bands at 60 k-points) on 4 vCPUs (Intel Xeon).", "Our DFT code, PBEsol+U DFPT Γ-point phonons, permittivity and Born charges with their ground state (6 atoms, 128 k-points, 128-point k-mesh for the field's response in a reduced basis, 576-point k-mesh for the sum of the electric susceptibility, spin-polarised): 98 s on 16 vCPUs (Intel Xeon).", "Together these used 16 vCPU-hours."]}}